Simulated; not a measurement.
{"material": "amorphous Al₅₀Si₂₄Zr₂₀Y₆ oxynitride with 31% N", "family": "silicate glasses and oxynitrides", "design": {"base": "Al", "second": "Si", "second_percent": 24, "third": "Y", "third_percent": 6, "fourth": "Zr", "fourth_percent": 20, "nitrogen": 31}, "nominal_atomic_percent": {"Al": 20.09, "N": 18.55, "O": 41.28, "Si": 9.64, "Y": 2.41, "Zr": 8.03}, "method": "One cell of this glass, which learned potentials quenched from the melt and DFT then relaxed. One cell's values scatter about the glass's. Springs kept the hot anions from pairing. So fast a quench leaves more disorder than a real glass has, and the composition may really crystallise or unmix. VASP then calculated the cells in r²SCAN+rVV10 at one k-point, without spin. A cell counts as relaxed if no force is over 0.15 eV/Å. A learned potential proposes how the ions follow a strain or a field, and directions in which it slides are pinned. That can leave one cell's modulus a fifth too high. The moduli are Voigt's averages, an upper bound. Neighbours are counted within 1.32 times the cation's usual distance to its three nearest anions, and their means are over the cations. The mean bond length averages each kind of bond's median. The formation energy is from the elements' crystals and molecules, whose runs had their own cutoff and k-meshes, with no correction. The electrons' responses are plain r²SCAN's. The spectrum is of independent electrons on a finer mesh, with the empty bands raised by HSE06's shift. Tauc's line is fitted where α is 30,000 to 200,000 per cm, and no gap is given where it ends well below the cells' lowest transitions. The index is at 633 nm, from ε∞ in a finite field, with that spectrum's dispersion.", "check_against_measurements": {"summary": "Against measurements on dense films and bulk glasses of oxides and oxynitrides, this method's mean error, and its root-mean-square error in a change, were: density 1% low and 5% (45 cases); Young's modulus 18% low and 21% (29 cases); index 1% high and 3% (34 cases); dielectric constant κ 3% low and 37% (76 cases); Tauc gap 13% low and 23% (31 cases, and 1 with no value). Over amorphous materials of all sorts, they were 1% high and 2% for 50 bond lengths, and 1% high and 13% for 53 coordination numbers. No formation energy or thermal conductivity was compared.", "properties": {"density": {"bar": "met", "least_change_taken_as_resolved": "12%"}, "Young's modulus": {"bar": "missed, with an error in a change of 21% (23% among films), against a bar of 11% and 64% for predicting no change", "least_change_taken_as_resolved": "26%"}, "refractive index": {"bar": "missed, with an error in a change of 4.1% among films, against a bar of 3.5% and 19% for predicting no change", "least_change_taken_as_resolved": "7%"}, "dielectric constant κ": {"bar": "missed, with an error in a change of 37% (45% among films), against a bar of 15% and 90% for predicting no change", "least_change_taken_as_resolved": "57%"}, "Tauc gap": {"bar": "missed, with an error in a change of 23%, against a bar of 9% and 39% for predicting no change", "least_change_taken_as_resolved": "26%"}, "mean bond length": {"bar": "missed, with an error in a change of 2.7% among films, against a bar of 2% and 22% for predicting no change", "least_change_taken_as_resolved": "4%"}, "mean coordination number": {"bar": "missed, with an error in a change of 13% (15% among films), against a bar of 10% and 69% for predicting no change", "least_change_taken_as_resolved": "17%"}}}, "atoms_in_the_cell": {"Al": 20, "N": 19, "O": 42, "Si": 10, "Y": 3, "Zr": 8}, "density_g_per_cm3": 3.864, "youngs_modulus_gpa": 174.694, "mean_coordination": 4.951, "mean_bond_length_angstrom": 1.963, "formation_energy_ev_per_atom": -2.658, "static_dielectric_constant": 13.206, "refractive_index": 1.974, "tauc_gap_ev": 3.581, "bulk_modulus_gpa": 125.963, "shear_modulus_gpa": 68.839, "electronic_dielectric_constant": 3.773, "hse06_gap_between_levels_at_gamma_ev": 4.088, "failures": [], "structure_from_the_learned_potential": {"cubic_cell_side_angstrom": 10.583, "positions_angstrom": {"Al": [[1.353, 9.528, 10.42], [2.327, 4.883, 0.694], [3.196, 7.204, 6.36], [9.26, 9.637, 8.475], [7.836, 4.238, 4.922], [2.918, 0.196, 3.595], [8.356, 6.363, 8.857], [9.226, 0.755, 5.929], [10.484, 3.933, 9.773], [0.188, 3.076, 6.91], [7.209, 9.525, 3.89], [2.087, 1.852, 9.48], [7.937, 6.943, 3.37], [5.49, 0.841, 1.661], [5.72, 6.299, 7.686], [10.477, 4.968, 2.595], [7.974, 4.971, 0.788], [8.811, 0.034, 0.28], [10.323, 2.427, 1.422], [6.699, 0.696, 8.136]], "N": [[9.119, 1.137, 1.742], [6.86, 5.586, 4.048], [7.657, 10.341, 9.389], [1.167, 5.928, 1.664], [0.186, 1.727, 5.613], [8.564, 9.03, 1.257], [2.574, 2.286, 4.211], [1.113, 7.976, 9.505], [10.312, 6.968, 6.467], [4.94, 3.51, 3.697], [2.962, 6.273, 7.903], [9.908, 9.762, 6.698], [6.166, 4.871, 1.429], [8.75, 8.398, 4.313], [0.815, 8.857, 1.647], [3.594, 9.009, 2.941], [5.029, 7.067, 6.197], [7.686, 3.164, 3.319], [9.242, 4.209, 6.025]], "O": [[5.788, 7.648, 8.898], [3.941, 5.399, 0.13], [10.269, 10.312, 9.85], [5.174, 7.569, 0.88], [2.833, 6.975, 4.704], [2.94, 3.556, 1.698], [1.65, 2.346, 7.822], [6.57, 8.067, 3.027], [6.24, 2.32, 8.575], [5.449, 1.44, 5.358], [7.805, 6.556, 10.563], [3.928, 3.479, 6.301], [1.048, 0.55, 3.279], [0.196, 5.629, 4.194], [9.888, 5.608, 9.278], [8.756, 8.04, 8.936], [3.386, 10.491, 5.355], [4.032, 6.228, 2.656], [0.783, 2.353, 0.021], [8.924, 5.935, 2.209], [8.559, 0.539, 4.282], [1.06, 4.654, 6.688], [5.125, 4.753, 8.39], [0.202, 3.104, 3.012], [1.559, 4.638, 9.631], [9.728, 3.073, 8.406], [5.836, 9.492, 4.999], [6.541, 3.62, 5.981], [0.662, 8.691, 4.425], [3.947, 1.2, 2.42], [3.103, 9.046, 0.292], [5.248, 10.438, 7.44], [2.509, 8.71, 7.037], [6.717, 0.465, 2.861], [7.991, 1.359, 7.014], [5.434, 9.909, 0.809], [7.541, 4.132, 9.801], [9.626, 3.998, 0.855], [3.585, 2.801, 9.546], [6.042, 2.16, 0.796], [2.185, 0.115, 9.209], [7.416, 5.695, 7.595]], "Si": [[5.127, 3.027, 5.367], [4.252, 8.897, 1.396], [4.959, 10.567, 5.842], [6.33, 4.26, 3.033], [4.87, 6.002, 1.303], [10.428, 5.417, 5.764], [7.998, 1.53, 3.012], [0.957, 2.03, 4.122], [3.54, 2.812, 2.978], [10.017, 8.383, 5.562]], "Y": [[10.108, 7.341, 0.492], [1.662, 0.121, 6.897], [3.644, 8.385, 8.854]], "Zr": [[4.995, 7.35, 4.254], [0.947, 6.551, 8.238], [10.052, 9.679, 2.823], [3.142, 4.207, 7.938], [7.74, 3.529, 7.8], [7.007, 8.517, 10.425], [1.896, 7.467, 3.003], [5.462, 3.534, 10.108]]}}, "structure_relaxed_by_dft": {"cubic_cell_side_angstrom": 10.579, "positions_angstrom": {"Al": [[1.344, 9.538, 10.42], [2.326, 4.868, 0.679], [3.221, 7.202, 6.376], [9.246, 9.616, 8.478], [7.835, 4.249, 4.91], [2.917, 0.202, 3.594], [8.331, 6.343, 8.889], [9.218, 0.746, 5.924], [10.472, 3.934, 9.775], [0.185, 3.078, 6.895], [7.203, 9.513, 3.863], [2.081, 1.86, 9.471], [7.926, 6.944, 3.361], [5.495, 0.858, 1.653], [5.747, 6.285, 7.676], [10.483, 4.973, 2.594], [7.972, 4.971, 0.801], [8.796, 0.039, 0.286], [10.323, 2.431, 1.428], [6.705, 0.697, 8.134]], "N": [[9.115, 1.142, 1.746], [6.844, 5.594, 4.044], [7.661, 10.335, 9.388], [1.178, 5.923, 1.655], [0.179, 1.721, 5.61], [8.546, 9.042, 1.278], [2.575, 2.267, 4.202], [1.142, 7.97, 9.506], [10.315, 6.963, 6.462], [4.936, 3.507, 3.691], [2.955, 6.256, 7.902], [9.886, 9.746, 6.698], [6.15, 4.887, 1.422], [8.728, 8.386, 4.315], [0.814, 8.828, 1.664], [3.59, 9.011, 2.955], [5.043, 7.018, 6.185], [7.68, 3.175, 3.31], [9.258, 4.202, 5.993]], "O": [[5.8, 7.617, 8.899], [3.93, 5.406, 0.113], [10.257, 10.261, 9.874], [5.109, 7.58, 0.846], [2.839, 6.996, 4.725], [2.955, 3.551, 1.679], [1.648, 2.356, 7.815], [6.56, 8.058, 2.988], [6.247, 2.32, 8.581], [5.465, 1.426, 5.333], [7.8, 6.567, 0.018], [3.933, 3.455, 6.289], [1.041, 0.552, 3.264], [0.225, 5.659, 4.181], [9.881, 5.613, 9.3], [8.745, 8.023, 8.951], [3.39, 10.49, 5.351], [4.02, 6.224, 2.658], [0.776, 2.358, 0.017], [8.926, 5.932, 2.218], [8.551, 0.531, 4.275], [1.07, 4.649, 6.67], [5.134, 4.744, 8.375], [0.208, 3.116, 3.015], [1.554, 4.63, 9.616], [9.726, 3.095, 8.394], [5.835, 9.464, 4.986], [6.547, 3.618, 5.972], [0.652, 8.698, 4.436], [3.95, 1.198, 2.413], [3.086, 9.124, 0.311], [5.272, 10.434, 7.425], [2.576, 8.712, 7.066], [6.711, 0.466, 2.855], [7.997, 1.361, 7.017], [5.438, 9.914, 0.816], [7.542, 4.168, 9.788], [9.618, 3.998, 0.856], [3.584, 2.801, 9.537], [6.058, 2.181, 0.798], [2.16, 0.126, 9.2], [7.439, 5.688, 7.585]], "Si": [[5.137, 3.013, 5.35], [4.235, 8.927, 1.408], [4.966, 10.553, 5.83], [6.316, 4.269, 3.027], [4.851, 6.01, 1.298], [10.437, 5.422, 5.75], [7.99, 1.536, 3.008], [0.955, 2.025, 4.123], [3.536, 2.807, 2.972], [9.995, 8.376, 5.559]], "Y": [[10.098, 7.353, 0.486], [1.671, 0.086, 6.904], [3.626, 8.315, 8.917]], "Zr": [[4.999, 7.348, 4.253], [0.938, 6.536, 8.246], [10.036, 9.677, 2.819], [3.136, 4.188, 7.912], [7.733, 3.526, 7.791], [6.991, 8.517, 10.44], [1.883, 7.445, 3.024], [5.454, 3.549, 10.101]]}}, "run_times": ["melt and quench on the learned potential PET-MAD-S 1.6 (with VASP's single points, to correct its pressure), 6 runs (97 to 102 atoms): 4,363 to 7,071 s each on 4 vCPUs (AMD EPYC).", "r²SCAN+rVV10 relaxation in VASP, 6 runs (97 to 102 atoms): 242 to 807 s each on 16 vCPUs (AMD EPYC, Intel Xeon).", "r²SCAN response to a field in VASP, 4 runs (97 to 102 atoms): 809 to 1,840 s each on 16 vCPUs (AMD EPYC, Intel Xeon).", "r²SCAN+rVV10 force constants in VASP, 4 runs (97 to 102 atoms): 469 to 669 s each on 16 vCPUs (AMD EPYC).", "r²SCAN+rVV10 elastic constants in VASP, 6 runs (97 to 102 atoms): 725 to 1,243 s each on 16 vCPUs (AMD EPYC, Intel Xeon).", "HSE06 levels in VASP, 4 runs (97 to 102 atoms): 108 to 189 s each on 16 vCPUs (AMD EPYC, Intel Xeon).", "r²SCAN optical spectrum in VASP, 4 runs (97 to 102 atoms): 362 to 618 s each on 16 vCPUs (AMD EPYC)."]}